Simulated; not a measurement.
{"formula": "BaV13O18", "space_group": "P1", "property": "spontaneous polarisation and its reversal", "method": {"name": "r²SCAN+U (U = 1 eV on V), with a search for a non-polar structure from which the Berry phase could be followed, at 0 K", "program": "The DFT code, with our own scripts for that search", "known_error": "The search can miss a real ferroelectric, as in our tests it did NaNO₂, which reverses by turning its groups."}, "notes": ["The remaining notes are on the crystal's structure and ground state.", "In our tests on oxides, the gap in r²SCAN with a U missed measured ones by 0.5 eV on average, and was about as often too wide as too narrow.", "r²SCAN+U can choose the wrong magnetic order, or give one to a crystal that really has none."], "values": {"spontaneous_polarisation_μC_per_cm2": null, "switching_barrier_upper_bound_meV_per_atom": null, "polar_well_depth_upper_bound_meV_per_atom": null, "ideal_switching_field_upper_bound_MV_per_cm": null}, "structure": {"cell": {"a": 7.229, "b": 7.701, "c": 7.815, "alpha": 111.2, "beta": 107.12, "gamma": 107.51}, "sites": [["Ba", "1a", 0.0013, -0.0004, -0.0065], ["V", "1a", 0.0845, 0.1961, 0.51], ["V", "1a", 0.1173, 0.6837, 0.1888], ["V", "1a", 0.2285, 0.637, 0.5716], ["V", "1a", 0.3427, 0.5753, 0.9411], ["V", "1a", 0.3988, 0.0536, 0.6295], ["V", "1a", 0.4435, 0.5144, 0.3136], ["V", "1a", 0.5091, 0.0128, 0.9999], ["V", "1a", 0.5729, 0.4906, 0.6805], ["V", "1a", 0.6104, 0.9571, 0.3686], ["V", "1a", 0.6592, 0.4191, 0.0528], ["V", "1a", 0.7688, 0.3697, 0.4241], ["V", "1a", 0.8894, 0.3271, 0.8091], ["V", "1a", 0.9351, 0.8123, 0.4885], ["O", "1a", 0.0629, 0.4596, 0.6734], ["O", "1a", 0.1131, 0.9462, 0.3636], ["O", "1a", 0.1755, 0.4349, 0.0534], ["O", "1a", 0.2197, 0.8963, 0.7361], ["O", "1a", 0.2742, 0.385, 0.4345], ["O", "1a", 0.3358, 0.8364, 0.0984], ["O", "1a", 0.3885, 0.336, 0.7829], ["O", "1a", 0.3991, 0.7746, 0.441], ["O", "1a", 0.4836, 0.2676, 0.1668], ["O", "1a", 0.5024, 0.7275, 0.8227], ["O", "1a", 0.6085, 0.2255, 0.5474], ["O", "1a", 0.6233, 0.6821, 0.221], ["O", "1a", 0.6854, 0.1609, 0.894], ["O", "1a", 0.737, 0.6357, 0.5698], ["O", "1a", 0.7874, 0.1029, 0.2658], ["O", "1a", 0.8344, 0.5765, 0.9442], ["O", "1a", 0.9015, 0.0694, 0.6247], ["O", "1a", 0.9487, 0.5416, 0.3243]], "relaxed_in": "r²SCAN+U (U = 1 eV on V)", "starting_structure": "a calculated one from the Materials Project"}, "ground_state": {"method": "r²SCAN+U", "program": "dft", "energy_above_hull_meV_per_atom": 2, "magnetic_order": "antiferromagnetic"}, "notes_on_the_results": {"notes": ["No polarisation is given. It would be the change from a non-polar structure that lies halfway between the crystal and a copy with its whole polarisation reversed. No such structure was found in the crystal's own cell that the atoms could reach by moving directly, without colliding. A non-polar structure that leads to no such copy may still lie nearby. Each atom is taken straight to a nearby place of its kind in the reversed copy, so routes on which a group turns far, and most on which layers slide, aren't tried. Nor are those in which spins turn over, or electrons hop between atoms."]}}